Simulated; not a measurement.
{"formula": "Ca2Cu3Ga", "space_group": "P6_3/mmc", "property": "Bader charges", "method": {"name": "r²SCAN, with Bader's analysis of the density", "program": "our DFT code", "known_error": "In our tests on over 100 crystals, our DFT code's and VASP's mean charges of an element differed by 0.01 e in the median, and by about 0.3 e at most, in perchlorates, where our DFT code's match a calculation with all the electrons."}, "notes": ["A Bader charge is not an oxidation state: in a salt it's usually smaller, and in an alloy it also counts how the atoms share the space.", "Our own script averages the atoms' charges, and gives any maximum of the density on a bond between two like atoms of a non-metal or metalloid to those atoms.", "Electrons between the atoms, as in an electride, count as an atom's unless the density has a maximum there."], "structure": {"cell": {"a": 5.362, "c": 8.523}, "sites": [["Ca", "4f", "1/3", "2/3", 0.058], ["Cu", "6h", 0.834, 0.668, 0.25], ["Ga", "2a", 0, 0, 0]], "relaxed_in": "r²SCAN", "starting_structure": "a calculated one from the Alexandria database"}, "values": {"mean_charges_e": {"Ca": 1.3, "Cu": -0.63, "Ga": -0.71}, "mean_basin_volumes_Å3": {"Ca": 13.7, "Cu": 19.1, "Ga": 21.5}}, "ground_state": {"method": "r²SCAN", "program": "our DFT code", "energy_above_hull_meV_per_atom": 38, "magnetic_order": "none"}, "run_times": {"this_property": ["Our DFT code, r²SCAN single point with Bader charges (12 atoms, 486 k-points): 26 s on 4 vCPUs (AMD EPYC)."]}}